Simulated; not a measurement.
{"formula": "LaSc8", "space_group": "I4/mmm", "property": "magnetic ground state among collinear orders", "method": {"name": "r²SCAN", "program": "dft", "known_error": "On metals with no moment on V to Ni or in an f shell in our tests, it told rightly whether a magnet has a net moment or is an antiferromagnet in 4 of 7, gave moments to 7 of 18 that have no magnetic order, and made weak magnets' moments several times too large. Its competing phases and elements may have used any of our builds. Put on one zero, their energies agreed within 0.13 meV per atom in nine of ten, but about one magnetic run in fifty ended in another state."}, "notes": ["The moments are spins alone, and a site's is that within a sphere whose radius is about 0.4 of its atom's shortest bond.", "A label such as Sc1 counts that element's sites, in the structure's order.", "r²SCAN can give a metal moments that are too large, or that the real one lacks, and can choose the wrong order."], "caution": "Some of these results are doubtful; see the notes after them.", "structure": {"cell": {"a": 10.536, "c": 4.272}, "sites": [["La", "2a", 0, 0, 0], ["Sc", "8h", 0.3251, 0.3251, 0], ["Sc", "8i", 0.3359, 0, 0]], "relaxed_in": "r²SCAN", "starting_structure": "a calculated one from the Alexandria database"}, "values": {"magnetic_order": "antiferromagnetic", "kind_of_order_is_decided_in_this_method": true, "net_moment_μB_per_formula_unit": 0.0, "site_moments_μB": {"La": [0.18, -0.18], "Sc1": [0.46, -0.46, 0.25, -0.25, 0.03, -0.03], "Sc2": [0.57, -0.57, 0.0]}, "list_of_orders": [{"order": "the ground state's order (spins opposed in half of the Sc1–Sc1 pairs at 3.09 Å and none at 3.69 Å)", "energy_meV_per_magnetic_atom": -23}, {"order": "spins opposed in half of the Sc1–Sc1 pairs at 3.09 Å and half at 3.69 Å", "energy_meV_per_magnetic_atom": -15.1}, {"order": "parallel spins (0.1 μB on La)", "energy_meV_per_magnetic_atom": 0}, {"order": "spins opposed in none of the Sc1–Sc1 pairs at 3.09 Å and all at 3.69 Å (no moment on La and 0.3 μB on only half of the Sc)", "energy_meV_per_magnetic_atom": 26}]}, "ground_state": {"method": "r²SCAN", "program": "dft", "energy_above_hull_meV_per_atom": 99}, "notes_on_the_results": {"notes": ["By their coarse meshes of k-points, the list's energies can be several meV off.", "Spins are parallel out to 3.46 Å, and opposed in all of the Sc1–Sc1 pairs at 4.27 Å and in all of the Sc2–Sc2 pairs at 4.27 Å. That leaves out the Sc atoms with smaller moments.", "This is the lowest state found from 46 collinear starts. The list's distances and energies, per magnetic atom, are from rougher runs with fewer k-points, on one structure close to the final one. With the two compared states relaxed and with the full k-points, this state lies 7.7 meV per magnetic atom below parallel spins. The atoms that count as magnetic here are 3/8 of the Sc.", "In its magnetic order, a distortion shifts atoms by up to 0.06 Å, which is averaged out in the structure that is given."]}}